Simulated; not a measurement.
{"material": "amorphous Ge₃₈Sb₃₀S₂₆Te₆", "family": "selector and phase-change alloys", "design": {"base": "Ge", "second": "Te", "second_percent": 6, "third": "Sb", "third_percent": 30, "fourth": "S", "fourth_percent": 26}, "nominal_atomic_percent": {"Ge": 38.0, "S": 26.0, "Sb": 30.0, "Te": 6.0}, "method": "A learned potential (a NEP) cooled 6 melts of about 100 atoms (starting temperature 1200 K) at 0.7 K/ps, under 0.3 GPa, and another, PET-MAD, annealed them. r²SCAN+rVV10 then relaxed each glass's atoms and volume at 0 K. The melts were cooled under a load, which was chosen to bring six trial glasses near their measured densities. So fast a quench leaves more disorder than a real glass has, and the composition may really crystallise or unmix. The cells were relaxed in r²SCAN+rVV10 at one k-point, without spin, first by VASP and then more tightly by our DFT code, which moved a cell's atoms by up to 0.17 Å. The density, the neighbours, the spectrum and HSE06's levels are our DFT code's, of the cells as it left them. The moduli, the formation energy and any dielectric constant are VASP's, of the cells as VASP had left them. A cell counts as relaxed if no force is over 0.15 eV/Å. A learned potential proposes how the ions follow a strain or a field, and directions in which it slides are pinned. That can leave one cell's modulus a fifth too high. The moduli are Voigt's averages, an upper bound. Neighbours are counted within 0.4 Å of the sum of their covalent radii but not across four-membered rings, and their means are over the atoms. The mean bond length averages each kind of bond's median. The formation energy is from the elements' crystals and molecules, whose runs had their own cutoff and k-meshes, with no correction. The electrons' responses are plain r²SCAN's. The spectrum is our DFT code's, of independent electrons on a 2×2×2 mesh, with the empty bands raised by HSE06's shift. Tauc's line is fitted where α is 100,000 to 400,000 per cm. The index is at 1550 nm, from that spectrum alone. The index leaves out the defects' absorption, below the Tauc gap or under 0.25 eV in r²SCAN. A nearly gapless cell's index can be a fifth from the others'. In plain r²SCAN the mean gap of the cells is 0.46 eV at Γ, but 0.14 eV on the spectrum's mesh, so a gap at Γ can overstate a cell's band gap.", "check_against_measurements": {"summary": "Against measurements on chalcogenide films and glasses, this method's mean error, and its root-mean-square error in a change, were: density 3% low and 4% (32 cases, and 1 with no value); Young's modulus 14% low and 20% (32 cases); index 7% high and 11% (18 cases); dielectric constant κ 4% high and 24% (8 cases, and 2 with no value); Tauc gap 22% low and 29% (27 cases). Over amorphous materials of all sorts, they were 1% high and 2% for 50 bond lengths, and 1% high and 13% for 53 coordination numbers. Between like materials the Tauc gap did no better than predicting no change. There were too few cases to judge dielectric constant κ. No formation energy or thermal conductivity was compared. The check didn't have our DFT code's relaxation, spectra and levels, so the errors with those are untested.", "properties": {"density": {"bar": "met", "least_change_taken_as_resolved": "10%"}, "Young's modulus": {"bar": "missed, with an error in a change of 20%, against a bar of 13% and 44% for predicting no change", "least_change_taken_as_resolved": "22%"}, "refractive index": {"bar": "missed, with an error in a change of 11%, against a bar of 3.5% and 22% for predicting no change", "least_change_taken_as_resolved": "13%"}, "mean bond length": {"bar": "missed, with an error in a change of 2.7% among films, against a bar of 2% and 22% for predicting no change", "least_change_taken_as_resolved": "4%"}, "mean coordination number": {"bar": "missed, with an error in a change of 13% (15% among films), against a bar of 10% and 69% for predicting no change", "least_change_taken_as_resolved": "17%"}}, "failed": {"Tauc gap, between like materials": "an error in a change of 29%, against a bar of 9% and 24% for predicting no change"}}, "density_g_per_cm3": {"mean": 4.947, "standard_error": 0.038, "cells": 6}, "youngs_modulus_gpa": null, "refractive_index": {"mean": 4.545, "standard_error": 0.097, "cells": 6}, "tauc_gap_ev": {"mean": 0.396, "standard_error": 0.035, "cells": 6}, "mean_coordination": {"mean": 3.103, "standard_error": 0.008, "cells": 6}, "mean_bond_length_angstrom": {"mean": 2.569, "standard_error": 0.006, "cells": 6}, "formation_energy_ev_per_atom": {"mean": -0.009, "standard_error": 0.002, "cells": 6}, "reuss_lower_bound_on_youngs_modulus_gpa": null, "neighbours": {"Ge": {"Ge": {"number": 1.193, "median_distance_angstrom": 2.505}, "S": {"number": 1.254, "median_distance_angstrom": 2.308}, "Sb": {"number": 1.039, "median_distance_angstrom": 2.705}, "Te": {"number": 0.246, "median_distance_angstrom": 2.676}}, "S": {"Ge": {"number": 1.833, "median_distance_angstrom": 2.308}, "Sb": {"number": 0.423, "median_distance_angstrom": 2.521}}, "Sb": {"Ge": {"number": 1.317, "median_distance_angstrom": 2.705}, "S": {"number": 0.367, "median_distance_angstrom": 2.521}, "Sb": {"number": 1.356, "median_distance_angstrom": 2.896}, "Te": {"number": 0.156, "median_distance_angstrom": 2.87}}, "Te": {"Ge": {"number": 1.556, "median_distance_angstrom": 2.676}, "Sb": {"number": 0.778, "median_distance_angstrom": 2.87}}}, "spectrum": {"note": "Near and below the gap it includes the defect states that so fast a quench leaves. There one cell's transition can dominate, and so coarse a mesh can exaggerate it. Points that those lowest transitions dominate are left out.", "photon_energy_ev": [0.9, 1.4, 1.9, 2.4, 2.9, 3.4], "epsilon_2": [8.37, 10.712, 13.204, 14.684, 15.574, 15.239]}, "each_cells_hse06_gap_between_levels_at_gamma_ev": [0.833, 0.547, 0.805, 0.607, 0.534, 0.527], "hse06_shift_of_the_spectrum_ev": 0.258, "each_cells_refractive_index": [4.678, 4.73, 4.077, 4.694, 4.614, 4.461], "notes_on_the_results": {"why_null": "Values of youngs_modulus_gpa and reuss_lower_bound_on_youngs_modulus_gpa that aren't known to be sound are left out.", "remarks": ["Cell 1 gave no response to a field. As VASP had left it, its ε∞ was very uneven or far too large, as a level in the gap can make it, and is left out.", "Cell 2 gave no response to a field. As VASP had left it, its gap in r²SCAN is under 0.25 eV, which is too narrow for a finite field.", "Cell 3 gave no response to a field. As VASP had left it, its gap in r²SCAN is under 0.25 eV on the spectrum's finer mesh, which is too narrow for a finite field, and its response is left out.", "Cell 4 gave no response to a field. As VASP had left it, its ε∞ was very uneven or far too large, as a level in the gap can make it, and is left out.", "HSE06's highest filled and lowest empty levels at Γ may be a defect's.", "HSE06's shift is how much further apart it puts the six levels on each side of the gap, on average, than r²SCAN does.", "Tauc's line is fitted to the cells' mean r²SCAN spectrum of independent electrons, raised by HSE06's shift, where α is 100,000 to 400,000 cm⁻¹.", "The cells that have a spectrum have a mean density of 4.947 g/cm³.", "These cells' mean spectrum absorbs at the index's wavelength (α is about 70,000 cm⁻¹), so that figure is the real part."]}, "run_times": ["melt and quench on a learned NEP in LAMMPS, and an anneal on PET-MAD-S 1.6, 6 runs (100 atoms): 1,147 to 1,517 s each on 4 vCPUs (AMD EPYC).", "r²SCAN+rVV10 relaxation in our DFT code, 6 runs (100 atoms): 60 to 239 s each on 8 vCPUs (AMD EPYC, Intel Xeon).", "r²SCAN optical spectrum and HSE06 levels in our DFT code, 6 runs (100 atoms): 87 to 154 s each on 16 vCPUs (AMD EPYC)."]}